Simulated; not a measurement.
{"material": "amorphous SiO₂/largely crystalline HfO₂ with an oxide layer of 50% Mg and 50% Nb, at 10.9×10¹⁴ cations/cm²", "family": "thinner and thicker dipole layers between amorphous silica and largely crystalline hafnia", "design": {"dopant": "Mg", "codopant": "Nb", "share": 50, "cations": 12}, "added_cations_1e14_per_cm2": {"Mg": 5.44, "Nb": 5.44}, "method": "Learned potentials made this structure. NEP89 quenched the two films, and PET-MAD relaxed them, and then, with every mass set to 25 u, melted the middle of the stack at 5000 K, held it at 3200 K for 4.5 ps, cooled it to 1400 K in 9 ps and then to 100 K, and relaxed it. r²SCAN at 500 eV (PAW, Γ point, dipole correction) then relaxed it for up to 12 steps, towards 0.12 eV/Å. Atoms tagged 0 stayed where the potentials put them, and those tagged 2 moved as one body. The undoped stacks' and crystalline oxides' values were calculated beforehand in the DFT code, with the same PAW files. A threshold shift is the vacuum step of a blank, which is the same stack with a layer of HfO₂, less this stack's. The blank's layer has as many cations as this one. What HSE06 adds to the blank is taken from a blank with eight. No cell was tested for whether bonds still join the silica to the hafnia.", "check_against_measurements": "At this dose the method failed its check. With La, Al and Y, mean shifts from the blank were 0.37 V off, where predicting no shift gives 0.29, though the three came out in the measured order. From the stack with no layer, which wasn't the check's zero, they were 0.20 V off. The measured values were interpolated or scaled from other doses, and the other elements and quantities are unchecked at this one. Measured with Mg alone, in other stacks: −0.2 V (Ritzenthaler et al., ICICDT 2015) and −0.5 V (Sato et al., VLSI Symposium 2008), both at unknown doses. No measured shift was compared for Nb.", "limits": "There is no silicon channel, gate metal or fixed charge, and the layer was put at the interface by hand. The potentials have no explicit long-range electrostatics. PET-MAD's energies favour large dipoles more than r²SCAN's do, so it probably exaggerates differences between layers. The slab's free faces can set its gap. The melt's height is fixed by an assumed volume for each oxide, which the added thickness mostly repeats.", "note": "This is one small glass. Its step scatters from glass to glass by 0.6 to 1.2 V, depending on the layer, so only the mean of many is a prediction. A state's shares are as the DFT code divides it among the atoms, and another division would give other shares.", "zero_of_the_shifts": "The blank only adds HfO₂ to HfO₂, which should shift nothing, yet its vacuum step lies 0.41 ± 0.05 V from that of the stack with no layer, for an unknown cause. So the zero of these shifts is unsure by about that much, and those from the blank were mostly more negative than the measured ones. This layer's mean shift is negative from the blank and positive from the stack with no layer, so the calculation doesn't show which way it moves a threshold.", "threshold_shift_of_all_cells_V": {"mean": -0.16, "standard_error": 0.075, "cells": 128, "mean_from_the_stack_with_no_layer": 0.25}, "r2SCAN": {"vacuum_step_hafnia_less_silica_eV": -0.797, "slab_gap_eV": 3.581, "highest_filled_state_shares": {"Si": 0.0, "O": 0.95, "Hf": 0.05, "Nb": 0.0, "Mg": 0.0}, "lowest_empty_state_shares": {"Si": 0.02, "O": 0.33, "Hf": 0.02, "Nb": 0.62, "Mg": 0.01}, "threshold_shift_V": -0.867, "largest_force_left_eV_per_angstrom": 0.073, "dopants": {"Mg": {"effective_coordination_number": 4.84, "oxygen_bond_angstrom": 2.029, "share_of_its_oxygens_on_Si": 0.31, "share_of_its_oxygens_on_Hf": 0.62}, "Nb": {"effective_coordination_number": 4.59, "oxygen_bond_angstrom": 1.914, "share_of_its_oxygens_on_Si": 0.29, "share_of_its_oxygens_on_Hf": 0.61}}, "Si_O_Si_bridges": 42, "oxygens_on_one_Si": 12, "O_O_bonds": 0}, "structure_from_the_learned_potentials": {"cell_angstrom": [10.5, 10.5, 30.0], "elements": "Si O O Si O O O O O O O O O O Si O O O O Si O Si O Si O O O Si O O Si O Si Si O O O O O Si O O Si Si Si Si Si O O O O O O Si Si O O O Si Si Si Si O O O O O O Si Si O O O O O Hf O O Hf Hf O O O Hf Hf O Hf O Hf O O Hf O O O O O O O O O O Hf Hf O Hf O Hf Hf Hf O O Hf O O O O O O O O Hf O O O O O O Hf O O Hf O Hf Hf O Hf O Hf Hf Hf O O O O O Nb Nb O O Mg Mg Nb O O O Nb O Mg O O O O O O O O O O Nb O Nb O Mg O Mg Mg", "tags": "011000001100101101111111010100100110011011101011111001101100001100000110122221121212221222111222221221211121111121112211121121211222111122212122111111111111111111111111111111111", "positions_angstrom": [[5.218, 5.362, 7.874], [8.475, 6.649, 12.647], [8.458, 3.653, 9.054], [4.324, 3.213, 5.985], [1.137, 1.319, 5.8], [6.629, 0.207, 6.003], [0.399, 10.289, 7.955], [4.559, 6.758, 7.315], [2.686, 2.247, 11.99], [9.108, 2.743, 12.929], [2.836, 3.386, 5.343], [2.194, 7.564, 6.53], [1.092, 8.459, 9.828], [7.838, 1.337, 8.12], [1.544, 3.302, 9.199], [0.448, 4.45, 9.414], [4.456, 1.588, 6.113], [9.474, 9.346, 10.13], [4.773, 7.388, 12.464], [8.24, 1.571, 12.228], [5.387, 5.324, 9.471], [4.244, 9.958, 9.279], [3.339, 0.551, 10.021], [5.783, 4.159, 10.556], [0.028, 6.51, 5.382], [8.918, 0.134, 12.611], [10.154, 7.907, 7.536], [0.445, 9.217, 11.12], [5.563, 3.87, 5.108], [4.366, 4.037, 7.407], [9.634, 2.783, 14.473], [4.326, 9.26, 6.162], [7.028, 4.199, 5.81], [9.47, 4.875, 8.985], [6.935, 7.351, 10.781], [3.38, 8.829, 8.527], [7.637, 2.713, 6.019], [5.064, 9.128, 10.378], [1.304, 10.492, 11.619], [1.472, 2.885, 6.079], [2.972, 7.805, 14.432], [6.631, 9.255, 12.377], [5.738, 8.212, 11.487], [0.607, 7.782, 6.212], [3.079, 3.8, 11.556], [0.201, 0.11, 6.333], [7.901, 6.085, 11.262], [7.101, 4.697, 11.349], [8.984, 6.02, 10.032], [8.086, 2.6, 17.864], [5.423, 8.695, 14.648], [1.792, 2.91, 7.671], [9.182, 0.542, 6.022], [4.506, 7.414, 14.104], [7.66, 2.317, 9.373], [9.522, 5.233, 7.432], [6.15, 2.782, 9.755], [1.077, 1.936, 9.949], [10.381, 8.952, 8.768], [7.81, 1.194, 6.518], [5.103, 0.162, 6.555], [3.623, 8.076, 7.101], [2.888, 3.814, 9.914], [8.333, 1.608, 10.637], [5.194, 0.178, 8.162], [0.514, 9.245, 5.498], [6.644, 5.122, 7.105], [0.252, 3.848, 5.606], [9.777, 5.136, 5.844], [2.15, 1.187, 10.906], [2.252, 4.895, 12.291], [8.309, 4.967, 5.123], [10.438, 1.691, 20.264], [5.469, 8.492, 23.067], [5.471, 5.773, 22.882], [1.973, 7.028, 24.464], [1.972, 5.774, 22.882], [4.989, 9.537, 18.733], [0.185, 3.399, 19.128], [5.467, 1.772, 24.456], [6.254, 0.449, 15.359], [3.718, 0.479, 24.82], [5.294, 7.615, 20.432], [7.218, 9.61, 23.353], [0.22, 4.365, 23.37], [1.967, 3.247, 23.074], [4.009, 7.679, 18.692], [7.216, 2.919, 24.89], [8.966, 1.772, 24.458], [8.969, 3.25, 23.077], [2.005, 10.131, 18.963], [4.368, 5.441, 16.629], [6.953, 0.917, 19.899], [7.218, 8.174, 24.886], [1.963, 0.524, 22.869], [8.973, 5.778, 22.888], [8.966, 0.525, 22.869], [1.971, 8.494, 23.066], [0.065, 4.016, 17.091], [0.217, 2.919, 24.891], [5.468, 0.521, 22.868], [2.613, 4.847, 15.498], [3.719, 4.362, 23.363], [3.08, 0.978, 17.79], [1.381, 2.172, 17.972], [5.459, 5.581, 20.679], [3.721, 8.176, 24.885], [1.729, 5.893, 20.793], [5.572, 9.425, 16.637], [1.51, 7.629, 15.884], [2.815, 6.824, 17.174], [3.675, 4.797, 21.226], [5.47, 7.026, 24.465], [0.375, 6.49, 14.809], [0.066, 4.499, 21.184], [3.221, 1.833, 19.783], [7.216, 0.478, 24.825], [3.723, 5.731, 24.837], [3.666, 9.927, 21.258], [0.043, 7.032, 20.551], [9.344, 9.457, 19.125], [3.72, 9.61, 23.349], [7.237, 4.89, 21.262], [4.511, 5.7, 18.838], [7.22, 5.731, 24.843], [0.634, 3.38, 14.554], [8.97, 8.497, 23.075], [0.31, 9.799, 21.23], [9.041, 0.176, 20.636], [5.47, 3.246, 23.071], [0.227, 5.731, 24.846], [1.966, 1.772, 24.457], [8.006, 7.053, 19.324], [5.569, 9.682, 20.617], [8.98, 5.806, 20.685], [7.435, 9.462, 21.304], [0.221, 9.612, 23.351], [0.215, 0.477, 24.826], [8.972, 7.029, 24.471], [1.998, 0.594, 20.716], [7.219, 4.364, 23.368], [9.038, 4.669, 18.976], [3.717, 2.92, 24.886], [0.224, 8.175, 24.884], [8.819, 8.729, 14.774], [4.692, 3.938, 11.694], [9.939, 9.957, 14.184], [8.276, 4.488, 17.033], [8.531, 6.364, 16.587], [4.953, 6.034, 14.789], [2.809, 10.441, 14.846], [0.748, 8.594, 19.455], [1.757, 3.336, 16.339], [9.65, 1.202, 14.96], [5.177, 1.345, 17.641], [3.536, 9.841, 16.584], [5.812, 0.085, 13.643], [6.436, 4.564, 17.024], [8.442, 8.673, 11.912], [6.708, 1.54, 12.737], [4.055, 0.268, 13.409], [3.519, 3.586, 17.356], [1.779, 4.556, 19.326], [2.456, 1.627, 15.817], [2.433, 7.511, 19.912], [10.4, 8.626, 12.505], [5.621, 3.564, 19.654], [7.528, 9.157, 17.178], [0.145, 7.98, 17.457], [8.73, 8.009, 17.904], [1.068, 9.544, 15.009], [6.433, 2.244, 18.66], [8.6, 3.765, 15.276], [1.449, 5.128, 13.926], [5.27, 7.464, 17.065], [8.966, 6.709, 14.571], [3.588, 3.748, 19.355]]}, "structure_after_r2SCAN": {"cell_angstrom": [10.5, 10.5, 30.0], "elements": "Si O O Si O O O O O O O O O O Si O O O O Si O Si O Si O O O Si O O Si O Si Si O O O O O Si O O Si Si Si Si Si O O O O O O Si Si O O O Si Si Si Si O O O O O O Si Si O O O O O Hf O O Hf Hf O O O Hf Hf O Hf O Hf O O Hf O O O O O O O O O O Hf Hf O Hf O Hf Hf Hf O O Hf O O O O O O O O Hf O O O O O O Hf O O Hf O Hf Hf O Hf O Hf Hf Hf O O O O O Nb Nb O O Mg Mg Nb O O O Nb O Mg O O O O O O O O O O Nb O Nb O Mg O Mg Mg", "tags": "011000001100101101111111010100100110011011101011111001101100001100000110122221121212221222111222221221211121111121112211121121211222111122212122111111111111111111111111111111111", "positions_angstrom": [[5.218, 5.362, 7.874], [8.556, 6.639, 12.631], [8.712, 3.554, 9.131], [4.324, 3.213, 5.985], [1.137, 1.319, 5.8], [6.629, 0.207, 6.003], [0.399, 10.289, 7.955], [4.559, 6.758, 7.315], [2.753, 2.226, 11.974], [9.273, 2.655, 12.899], [2.836, 3.386, 5.343], [2.194, 7.564, 6.53], [1.113, 8.463, 9.804], [7.838, 1.337, 8.12], [1.604, 3.351, 9.194], [0.6, 4.59, 9.369], [4.456, 1.588, 6.113], [9.49, 9.326, 10.141], [4.836, 7.399, 12.461], [8.336, 1.496, 12.259], [5.406, 5.346, 9.469], [4.249, 9.954, 9.278], [3.321, 0.547, 9.989], [5.855, 4.18, 10.534], [0.028, 6.51, 5.382], [9.002, 0.056, 12.638], [10.154, 7.907, 7.536], [0.476, 9.21, 11.105], [5.563, 3.87, 5.108], [4.366, 4.037, 7.407], [9.791, 2.67, 14.451], [4.326, 9.26, 6.162], [7.028, 4.199, 5.81], [9.574, 4.883, 8.989], [6.987, 7.363, 10.781], [3.38, 8.829, 8.527], [7.637, 2.713, 6.019], [5.086, 9.135, 10.375], [1.295, 10.516, 11.585], [1.472, 2.885, 6.079], [3.127, 7.854, 14.496], [6.689, 9.274, 12.362], [5.791, 8.236, 11.482], [0.607, 7.782, 6.212], [3.17, 3.769, 11.534], [0.201, 0.11, 6.333], [7.962, 6.102, 11.244], [7.166, 4.717, 11.328], [9.026, 6.028, 10.0], [8.267, 2.472, 17.848], [5.609, 8.61, 14.661], [1.792, 2.91, 7.671], [9.182, 0.542, 6.022], [4.632, 7.382, 14.113], [7.762, 2.304, 9.392], [9.522, 5.233, 7.432], [6.264, 2.851, 9.689], [1.086, 2.014, 9.968], [10.381, 8.952, 8.768], [7.81, 1.194, 6.518], [5.103, 0.162, 6.555], [3.623, 8.076, 7.101], [2.984, 3.777, 9.89], [8.324, 1.517, 10.663], [5.194, 0.178, 8.162], [0.514, 9.245, 5.498], [6.644, 5.122, 7.105], [0.252, 3.848, 5.606], [9.777, 5.136, 5.844], [2.154, 1.207, 10.887], [2.347, 4.875, 12.258], [8.309, 4.967, 5.123], [10.61, 1.552, 20.273], [5.674, 8.359, 23.1], [5.675, 5.64, 22.915], [2.177, 6.895, 24.497], [2.176, 5.641, 22.915], [5.255, 9.336, 18.776], [0.373, 3.248, 19.133], [5.672, 1.639, 24.489], [6.433, 0.343, 15.449], [3.922, 0.346, 24.853], [5.453, 7.43, 20.484], [7.423, 9.477, 23.386], [0.424, 4.232, 23.403], [2.171, 3.114, 23.107], [4.208, 7.51, 18.711], [7.42, 2.786, 24.923], [9.17, 1.639, 24.491], [9.173, 3.118, 23.11], [2.208, 9.986, 19.0], [4.523, 5.314, 16.596], [7.215, 0.802, 19.94], [7.422, 8.041, 24.919], [2.167, 0.391, 22.902], [9.177, 5.645, 22.922], [9.17, 0.392, 22.902], [2.175, 8.361, 23.099], [0.242, 3.856, 17.073], [0.421, 2.786, 24.924], [5.672, 0.388, 22.901], [2.753, 4.723, 15.486], [3.923, 4.229, 23.396], [3.247, 0.85, 17.822], [1.547, 2.029, 17.974], [5.651, 5.408, 20.697], [3.925, 8.043, 24.918], [1.921, 5.732, 20.814], [5.773, 9.278, 16.677], [1.642, 7.456, 15.925], [2.998, 6.674, 17.177], [3.864, 4.649, 21.245], [5.674, 6.893, 24.498], [0.512, 6.377, 14.786], [0.267, 4.347, 21.207], [3.364, 1.721, 19.808], [7.42, 0.345, 24.858], [3.927, 5.598, 24.87], [3.871, 9.779, 21.286], [0.232, 6.875, 20.574], [9.54, 9.296, 19.169], [3.924, 9.478, 23.382], [7.436, 4.736, 21.295], [4.706, 5.537, 18.836], [7.424, 5.598, 24.876], [0.803, 3.231, 14.531], [9.174, 8.364, 23.108], [0.518, 9.663, 21.262], [9.238, 0.041, 20.669], [5.674, 3.113, 23.104], [0.432, 5.598, 24.879], [2.17, 1.639, 24.49], [8.17, 6.895, 19.376], [5.77, 9.462, 20.666], [9.177, 5.642, 20.711], [7.638, 9.321, 21.34], [0.425, 9.479, 23.384], [0.419, 0.344, 24.859], [9.176, 6.896, 24.504], [2.206, 0.438, 20.754], [7.423, 4.232, 23.401], [9.235, 4.528, 18.98], [3.921, 2.787, 24.919], [0.428, 8.042, 24.918], [8.905, 8.636, 14.728], [4.781, 3.895, 11.673], [10.078, 9.847, 14.199], [8.447, 4.347, 17.031], [8.726, 6.23, 16.617], [5.037, 5.968, 14.747], [2.961, 10.179, 14.921], [0.943, 8.449, 19.5], [1.93, 3.172, 16.325], [9.788, 1.102, 14.951], [5.35, 1.189, 17.737], [3.739, 9.688, 16.668], [5.942, 0.054, 13.728], [6.613, 4.438, 16.994], [8.504, 8.651, 11.984], [6.833, 1.526, 12.844], [4.187, 0.214, 13.51], [3.679, 3.438, 17.34], [1.96, 4.418, 19.327], [2.613, 1.442, 15.834], [2.62, 7.339, 19.908], [10.512, 8.584, 12.503], [5.821, 3.413, 19.681], [7.727, 8.979, 17.21], [0.339, 7.806, 17.499], [8.923, 7.851, 17.97], [1.146, 9.397, 15.114], [6.643, 2.089, 18.702], [8.773, 3.662, 15.254], [1.575, 4.989, 13.923], [5.436, 7.306, 17.054], [9.093, 6.615, 14.576], [3.78, 3.62, 19.34]]}, "run_times": ["melt and quench of 2 cells with the learned potential PET-MAD, 64 runs (177 atoms): 2,523 to 6,088 s each on 4 vCPUs (AMD EPYC, Intel Xeon).", "r²SCAN relaxation, 128 runs (177 atoms): 108 to 919 s each on 16 vCPUs (AMD EPYC, Intel Xeon).", "HSE06 single point, 4 runs (177 atoms): 481 to 632 s each on 16 vCPUs (AMD EPYC)."]}